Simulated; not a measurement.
{"formula": "CsLaCuO3", "space_group": "C2/m", "property": "relaxed structure and formation energy", "method": {"name": "r²SCAN+U (U = 3 eV on Cu)", "program": "dft", "known_error": "On oxides, oxysalts and halides of mono- and divalent Cu in our tests, each left out of the fit of its elements' energies, it missed measured formation enthalpies by 0.02 eV per atom on average. Its competing phases and elements may have used any of our builds. Put on one zero, their energies agreed within 0.13 meV per atom in nine of ten, but about one magnetic run in fifty ended in another state."}, "notes": ["A learned potential took the relaxation's first steps, and DFT finished it. No distortion of lower symmetry was looked for, except any that an order of spins or orbitals brings, so the crystal may be unstable against one.", "The hull is built from a list of measured and predicted phases of these elements, in the same method. Most of those were relaxed by a learned potential and then loosely by DFT, which in a few left the potential's cell as it was.", "The energies of the metals with a U, and of O₂, F₂ and Cl₂, each have a shift that is fitted to measured formation enthalpies.", "A label such as O1 counts that element's sites, in the structure's order.", "The formation energy is relative to bcc Cs, double hcp La, Cu's fitted energy and O₂'s fitted energy.", "Our list of phases has no other structure of this formula, so none was compared.", "Its gap is called direct or indirect in the zone of the magnetic cell, which is twice as large as the crystal's primitive cell and folds its bands.", "In our tests on ten oxides and oxychlorides of divalent Cu, the gap in r²SCAN with a U missed measured ones by 0.4 eV on average, and was from 1.0 too narrow to 0.4 too wide.", "r²SCAN+U can choose the wrong magnetic order, or give one to a crystal that really has none."], "caution": "Some of these results are doubtful; see the notes after them.", "structure": {"cell": {"a": 13.425, "b": 3.978, "c": 8.085, "beta": 104.41}, "sites": [["Cs", "4i", 0.1414, 0, 0.0635], ["La", "4i", 0.1493, 0, 0.576], ["Cu", "4i", 0.4891, 0, 0.6945], ["O", "4i", 0.0103, 0, 0.3172], ["O", "4i", 0.3376, 0, 0.6208], ["O", "4i", 0.3625, 0, 0.2481]], "relaxed_in": "r²SCAN+U (U = 3 eV on Cu)", "before_relaxation": {"source": "a calculated one from the Alexandria database", "space_group": "C2/m", "cell": {"a": 13.387, "b": 4.03, "c": 8.163, "beta": 104.33}, "sites": [["Cs", "4i", 0.1414, 0, 0.0651], ["La", "4i", 0.1485, 0, 0.5749], ["Cu", "4i", 0.489, 0, 0.6906], ["O", "4i", 0.0101, 0, 0.3174], ["O", "4i", 0.3372, 0, 0.62], ["O", "4i", 0.3622, 0, 0.2504]]}}, "values": {"formation_energy_eV_per_atom": -2.228, "energy_above_hull_meV_per_atom": 10, "band_gap_eV": 1.72, "gap_is_direct": false, "least_direct_gap_eV": 1.75, "density_g_per_cm3": 6.09, "volume_Å3_per_atom": 17.42, "magnetic_order": "antiferromagnetic", "kind_of_order_is_decided_in_this_method": true, "net_moment_μB_per_formula_unit": 0.0, "dimensions_of_bonding": 3, "is_polar": false, "nearest_neighbours_Å": {"Cu–O": 1.93, "La–O": 2.43, "Cs–O": 2.97}, "neighbours": {"Cs": "7 O at 2.97 to 3.24 Å", "La": "7 O at 2.43 to 2.58 Å", "Cu": "4 O (1 at 1.93, 1 at 1.97 and 2 at 1.99 Å) [CuO₄ square]", "O1": "2 Cu at 1.99 Å (174° apart), 2 La at 2.43 and 2.50 Å and 2 Cs at 3.02 and 3.24 Å", "O2": "1 Cu at 1.97 Å, 3 La (1 at 2.46 and 2 at 2.58 Å) and 2 Cs at 3.19 Å", "O3": "1 Cu at 1.93 Å, 2 La at 2.47 Å and 3 Cs (1 at 2.97 and 2 at 3.20 Å)"}, "shortest_distances_of_other_pairs_Å": {"La–Cu": 3.19, "Cu–Cu": 3.23, "Cs–Cu": 3.54, "Cs–Cs": 3.68, "La–La": 3.8, "Cs–La": 3.97}, "lowest_mixture_of_other_formulas": [{"formula": "Cs4Cu3O6", "space_group": "Cm", "share_of_atoms": 0.361, "formation_energy_eV_per_atom": -1.189, "structure_is_by_analogy": true}, {"formula": "La2O3", "space_group": "P-3m1", "share_of_atoms": 0.278, "formation_energy_eV_per_atom": -3.771, "structure_is_from": "the Materials Project"}, {"formula": "La2CuO4", "space_group": "I4/mmm", "share_of_atoms": 0.194, "formation_energy_eV_per_atom": -2.946, "structure_is_from": "the Materials Project"}, {"formula": "CsCuO", "space_group": "Cmcm", "share_of_atoms": 0.167, "formation_energy_eV_per_atom": -1.13, "structure_is_from": "the Materials Project"}], "energy_above_that_mixture_meV_per_atom": 10}, "notes_on_the_results": {"notes": ["Through its 7 O, La shares edges with 5 La and 4 Cu, and a corner with 1 Cu. Through its 4 O, Cu shares edges with 4 La, and corners with 1 La and 2 Cu (Cu–O–Cu 174°). That count leaves out Cs.", "Occupations of the d shells' natural orbitals, out of 1 for each spin, with U = 3 eV on Cu: Cu, majority 1.00 × 3, 0.98, 0.97 and minority 1.00 × 3, 0.96, 0.49.", "The electrons with a U may settle in several states, and this is the lowest that a search found in this cell."]}, "run_times": {"relaxation_and_ground_state": ["The learned potential PET-MAD, first guess at the structure, which DFT may not use (12 atoms): 21 s on 4 vCPUs (Intel Xeon).", "r²SCAN+U single point, 9 runs: from 17 s (12 atoms, 108 k-points, light settings) to 50 s (12 atoms, 108 k-points, spin-polarised, light settings) on 4 vCPUs (Intel Xeon), summing to 4.6 min.", "r²SCAN+U single point, 19 runs (spin-polarised): from 5 s (12 atoms, 120 k-points, light settings) to 2.6 min (12 atoms, 480 k-points) on 16 vCPUs, summing to 8.8 min.", "r²SCAN+U search for the lowest filling of the orbitals, 3 runs (spin-polarised, light settings): from 14 s (12 atoms, 16 k-points) to 39 s (24 atoms, 8 k-points) on 4 vCPUs (Intel Xeon), summing to 92 s.", "r²SCAN+U relaxation, 4 runs (spin-polarised): from 42 s (12 atoms, 200 k-points, 6 steps) to 54 s (12 atoms, 480 k-points, 5 steps) on 16 vCPUs, summing to 3.1 min.", "r²SCAN+U single point with band energies, 3 runs (24 atoms, 100 k-points, spin-polarised): from 63 s (bands at 45 k-points) to 1.7 min (bands at 106 k-points) on 16 vCPUs (Intel Xeon), summing to 3.8 min.", "Together these used 4.6 vCPU-hours."]}}